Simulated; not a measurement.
{"material": "Fm-3m CoSi₂(111) on P2₁/c MoO₂(10-1)", "family": "joints between two conductors", "design": {"substrate": "MoO2", "film": "CoSi2", "fit": 1}, "method": "One abrupt interface between two stoichiometric slabs in vacuum, at 0 K, with the film strained to the substrate. Indices are on the axes of each space group's standard setting. Each crystal was relaxed beforehand in r²SCAN+rVV10 in VASP. The learned potential PET-MAD ranked its faces and endings, and with D3 chose the arrangement, and but for magnetic metals and some other magnets set the film's thinning and inner displacements and each slab's far face, which DFT holds as they are. r²SCAN+rVV10 in our DFT code (PAW, 480 eV, dipole correction) relaxed up to 6 Å on each side of the interface, and the same atoms of each slab alone, for up to three pairs of endings. The values are those of the pair with the highest work of separation less the cost of its two cuts, which is the potential's less what the bare slabs gain in DFT.", "check_against_measurements": {"summary": "The works were compared with published values for 30 pairs. The 6 pairs of solid elements, whose values rest on estimated surface energies, were 0.27 J/m² off (root mean square), but the 24 of a metal on a carbide, nitride or boride, mostly measured as liquid drops and then raised by 28% (the median by which the solid metals' calculated surface energies exceed their liquids' measured surface tensions), were 1.3 J/m² too high on average, and their differences hardly beat predicting none (1.15 against 1.26 J/m²). The work functions of 41 faces, nearly all of elements, were 0.31 eV off, and 0.11 eV too low on average. Works between other compounds, and the distance, are unchecked. About a fifth of the library was added after this comparison: most of its magnets, ordered alloys and semimetals, every crystal of over 24 atoms, and those with Pr, Nd or a noble gas.", "properties": {"work of separation": {"bar": "missed, with an error in a change of 1.18 J/m², against a bar of 0.45 and 1.44 for predicting no change", "least_change_taken_as_resolved": "1.45 J/m²"}, "contact potential": {"bar": "missed, with an error in a change of 0.41 eV, against a bar of 0.30 and 0.82 for predicting no change", "least_change_taken_as_resolved": "0.45 eV"}}}, "warnings": ["MoO₂ is taken to have no magnetic order, and so has no spin here, whether or not r²SCAN would give it a moment.", "Nothing tests how far the two crystals would react in time, or whether this interface could be grown. Other faces, endings or oxygen contents can give very different values."], "caution": "Some of these results are doubtful; see the notes after them.", "substrate": {"formula": "MoO2", "space_group": "P2_1/c", "lattice_lengths_A": [5.534, 4.865, 5.636], "face": "(10-1)", "cells_in_the_ending": 1, "outer_planes_before_relaxing": "O₂, Mo₂ at 1.1 Å, O₂ at 2.2 Å, O₂ at 2.5 Å (the cut goes through a plane of O₃, and leaves it partly filled, with O₂)", "on_the_relaxed_bare_face": "each element's outermost atom lies at a depth of 0.0 Å for O and 1.2 Å for Mo", "bare_work_function_eV": 4.81}, "film": {"formula": "CoSi2", "space_group": "Fm-3m", "lattice_lengths_A": [5.308, 5.308, 5.308], "face": "(111)", "cells_in_the_ending": 1, "outer_planes_before_relaxing": "Si, Co at 0.8 Å, Si at 1.5 Å", "on_the_relaxed_bare_face": "each element's outermost atom lies at a depth of 0.0 Å for Si and 0.7 Å for Co", "note": "The lattice lengths are the unstrained crystal's, and the bare levels the strained film's.", "bare_work_function_eV": 5.23}, "fit": "9 cells of CoSi₂(111) on 4 of MoO₂(10-1), with [1-10] along [101], in 108.4 Å² and 228 atoms; the film is strained by −0.2% and −1.1% in the plane and +0.6% along its normal", "values": {"work_of_separation_J_per_m2": 1.81, "shortest_distance_across_A": 1.66, "contact_potential_eV": 0.42}, "standard_errors": {}, "definitions": {"work_of_separation_J_per_m2": "The energy to part the interface into two relaxed slabs, with the film still strained.", "shortest_distance_across_A": "The shortest distance between an atom of the substrate and one of the film.", "contact_potential_eV": "The film's work function less the substrate's, on the bare faces that join."}, "search": ["the learned potential PET-MAD, with D3's dispersion, relaxed 32 placings, and has a work of separation of 1.43 J/m² for this one", "MoO₂ ends, before relaxing and in one cell of its face, in O₂, Mo₂ at 1.1 Å, O₂ at 2.2 Å, O₂ at 2.5 Å (the cut goes through a plane of O₃, and leaves it partly filled, with O₂)", "CoSi₂ ends, before relaxing and in one cell of its face, in Si, Co at 0.8 Å, Si at 1.5 Å"], "other_endings": [], "bonding": "shortest distance across 1.66 Å (Si–O, the film's atom first); contacts within 1.17 times their covalent radii and 0.7 Å of both atoms' shortest: Si–O 7.4 per nm² at 1.66–1.93 Å, Co–O 2.8 per nm² at 1.99–2.05 Å, Si–Mo 4.6 per nm² at 2.47–3.08 Å, Co–Mo 4.6 per nm² at 2.90–3.03 Å", "structure": {"cell_A": [[0.0, 11.137, 0.0], [-9.73, -5.569, 0.0], [0.0, 0.0, 38.4]], "symbols": "O O Mo Mo O O O O Mo Mo O O O O Mo Mo O O O O Mo Mo O O O O Mo Mo O O O O Mo Mo O O O O Mo Mo O O O O Mo Mo O O O O Mo Mo O O O O Mo Mo O O O O Mo Mo O O O O Mo Mo O O O O Mo Mo O O O O Mo Mo O O O O Mo Mo O O O O Mo Mo O O O O Mo Mo O O O O Mo Mo O O O O Mo Mo O O O O Mo Mo O O Si Co Si Si Co Si Si Co Si Si Co Si Si Co Si Si Co Si Si Co Si Si Co Si Si Co Si Si Co Si Si Co Si Si Co Si Si Co Si Si Co Si Si Co Si Si Co Si Si Co Si Si Co Si Si Co Si Si Co Si Si Co Si Si Co Si Si Co Si Si Co Si Si Co Si Si Co Si Si Co Si Si Co Si Si Co Si Si Co Si Si Co Si Si Co Si Si Co Si Si Co Si Si Co Si Si Co Si", "substrate_atoms": 120, "positions_from_the_learned_potential_A": [[-2.36, 3.88, 7.37], [-1.86, 1.2, 7.67], [-2.42, 5.24, 8.69], [-2.36, 2.65, 8.84], [-3.52, 1.17, 9.56], [-3.56, 3.98, 9.73], [-1.08, 5.32, 9.99], [-1.0, 2.63, 10.11], [-4.85, 1.04, 11.1], [-0.04, 4.14, 11.22], [-3.9, 2.56, 12.08], [-3.78, 5.42, 12.24], [-1.38, 1.2, 12.42], [-1.46, 4.05, 12.58], [-2.47, 2.47, 13.48], [-2.39, 0.0, 13.64], [-3.45, 4.0, 14.51], [-3.55, 1.28, 14.66], [-1.11, 2.62, 14.87], [-1.0, 5.47, 15.0], [-4.81, 3.9, 15.98], [-0.02, 1.44, 16.04], [-3.81, 5.45, 16.92], [-3.66, 2.7, 17.04], [-1.27, 4.08, 17.35], [-1.37, 1.31, 17.49], [-2.41, 5.33, 18.37], [-2.34, 2.86, 18.55], [-3.63, 1.27, 19.13], [-3.87, 4.11, 19.16], [-2.36, 9.45, 7.37], [-1.86, 6.76, 7.67], [-2.42, -0.33, 8.69], [-2.36, 8.21, 8.84], [-3.52, 6.73, 9.56], [-3.56, -1.59, 9.73], [-1.08, -0.24, 9.99], [-1.0, 8.2, 10.11], [-4.85, 6.61, 11.1], [-0.04, 9.7, 11.22], [-3.9, 8.13, 12.08], [-3.78, -0.14, 12.24], [-1.38, 6.77, 12.42], [-1.46, 9.62, 12.58], [-2.47, 8.04, 13.48], [-2.39, 5.57, 13.64], [-3.43, -1.57, 14.49], [-3.54, 6.85, 14.64], [-1.09, 8.19, 14.83], [-0.98, -0.07, 14.99], [-4.81, -1.67, 15.92], [-0.03, 7.0, 15.99], [-3.83, -0.17, 16.9], [-3.69, 8.27, 17.02], [-1.27, 9.67, 17.21], [-1.33, 6.9, 17.45], [-2.43, -0.24, 18.32], [-2.26, 8.44, 18.44], [-3.58, 6.96, 19.39], [-3.71, -1.55, 19.41], [-7.23, -1.69, 7.37], [-6.73, 6.76, 7.67], [-7.28, -0.33, 8.69], [-7.23, -2.92, 8.84], [-8.39, -4.4, 9.56], [-8.43, -1.59, 9.73], [-5.94, -0.24, 9.99], [-5.86, -2.94, 10.11], [-9.72, -4.53, 11.1], [-4.91, -1.43, 11.22], [-8.76, -3.01, 12.08], [-8.65, -0.14, 12.24], [-6.24, 6.77, 12.42], [-6.33, -1.52, 12.58], [-7.34, -3.1, 13.48], [-7.26, 5.57, 13.64], [-8.31, -1.56, 14.43], [-8.43, -4.3, 14.59], [-5.97, -2.95, 14.89], [-5.87, -0.07, 15.06], [-9.68, -1.67, 15.86], [-4.88, 6.99, 16.08], [-8.7, -0.15, 16.79], [-8.44, -2.86, 16.79], [-6.15, -1.47, 17.35], [-6.25, 6.87, 17.49], [-7.47, -0.27, 18.31], [-7.27, -2.73, 18.46], [-8.72, -4.15, 18.89], [-8.9, -1.66, 18.94], [-7.23, 3.88, 7.37], [-6.73, 1.2, 7.67], [-7.28, 5.24, 8.69], [-7.23, 2.65, 8.84], [-8.39, 1.17, 9.56], [-8.43, 3.98, 9.73], [-5.94, 5.32, 9.99], [-5.86, 2.63, 10.11], [-9.72, 1.04, 11.1], [-4.91, 4.14, 11.22], [-8.76, 2.56, 12.08], [-8.65, 5.42, 12.24], [-6.24, 1.2, 12.42], [-6.33, 4.05, 12.58], [-7.34, 2.47, 13.48], [-7.26, 0.0, 13.64], [-8.28, 4.0, 14.45], [-8.42, 1.28, 14.6], [-5.99, 2.62, 14.94], [-5.88, 5.46, 15.07], [-9.67, 3.91, 15.83], [-4.9, 1.44, 16.11], [-8.69, 5.43, 16.82], [-8.6, 2.69, 16.96], [-6.21, 4.05, 17.51], [-6.32, 1.3, 17.64], [-7.44, 5.37, 18.34], [-7.43, 2.85, 18.59], [-8.74, 1.16, 19.22], [-8.83, 4.23, 19.33], [-8.89, 2.69, 31.03], [-7.8, 0.83, 30.4], [-0.23, 6.4, 29.61], [-7.81, 0.83, 28.1], [-0.23, 6.4, 27.31], [-8.87, 2.69, 26.53], [-0.2, 6.4, 25.02], [-8.84, 2.67, 24.18], [-7.79, 0.82, 23.34], [-8.83, 2.66, 21.92], [-7.64, 0.88, 20.84], [-0.48, 6.47, 20.08], [-8.89, -4.74, 31.03], [-7.8, 4.54, 30.4], [-0.23, 10.11, 29.61], [-7.81, 4.54, 28.1], [-0.23, 10.11, 27.31], [-8.87, -4.74, 26.53], [-0.2, 10.09, 25.02], [-8.88, -4.77, 24.18], [-7.81, 4.53, 23.35], [-8.82, -4.78, 21.87], [-7.62, 4.41, 20.86], [-0.65, 9.99, 20.03], [-8.89, -1.03, 31.03], [-7.8, -2.89, 30.4], [-0.23, 2.68, 29.61], [-7.81, -2.88, 28.1], [-0.23, 2.69, 27.31], [-8.87, -1.02, 26.53], [-0.23, 2.69, 24.98], [-8.88, -1.0, 24.16], [-7.78, -2.89, 23.5], [-8.85, -1.02, 21.84], [-7.67, -2.91, 21.3], [-9.53, -3.0, 19.9], [-2.4, -1.03, 31.03], [-1.32, 8.25, 30.4], [-3.47, 8.25, 29.61], [-1.32, 8.26, 28.1], [-3.47, 8.26, 27.31], [-2.39, -1.02, 26.53], [-3.43, 8.25, 25.02], [-2.34, -1.0, 24.23], [-1.27, 8.24, 23.47], [-2.28, -1.02, 22.01], [-1.24, 8.22, 21.16], [-3.39, 8.21, 20.63], [-2.4, 2.69, 31.03], [-1.32, 0.83, 30.4], [-3.47, 0.83, 29.61], [-1.32, 0.83, 28.1], [-3.47, 0.83, 27.31], [-2.39, 2.69, 26.53], [-3.45, 0.8, 25.04], [-2.43, 2.69, 24.11], [-1.24, 0.82, 23.37], [-2.09, 2.66, 21.86], [-1.23, 0.79, 20.95], [-3.46, 0.94, 20.75], [-2.4, 6.4, 31.03], [-1.32, 4.54, 30.4], [-3.47, 4.54, 29.61], [-1.32, 4.54, 28.1], [-3.47, 4.54, 27.31], [-2.39, 6.4, 26.53], [-3.46, 4.59, 25.05], [-2.35, 6.36, 24.23], [-1.24, 4.54, 23.36], [-2.29, 6.35, 22.01], [-1.27, 4.53, 20.88], [-3.49, 4.36, 20.76], [-5.65, 0.83, 31.03], [-4.56, -1.03, 30.4], [-6.72, -1.03, 29.61], [-4.56, -1.02, 28.1], [-6.72, -1.02, 27.31], [-5.63, 0.83, 26.53], [-6.74, -1.05, 25.02], [-5.67, 0.8, 24.23], [-4.5, -1.04, 23.5], [-5.64, 0.71, 21.99], [-4.44, -1.03, 21.22], [-6.58, -1.13, 20.52], [-5.65, 4.54, 31.03], [-4.56, 2.68, 30.4], [-6.72, 2.68, 29.61], [-4.56, 2.69, 28.1], [-6.72, 2.69, 27.31], [-5.63, 4.55, 26.53], [-6.78, 2.69, 25.06], [-5.71, 4.62, 24.27], [-4.64, 2.74, 23.96], [-5.62, 4.59, 22.05], [-4.38, 2.63, 21.86], [-6.18, 2.66, 20.64], [-5.65, -2.88, 31.03], [-4.56, 6.4, 30.4], [-6.72, 6.4, 29.61], [-4.56, 6.4, 28.1], [-6.72, 6.4, 27.31], [-5.63, -2.88, 26.53], [-6.75, 6.46, 25.04], [-5.59, -2.88, 24.26], [-4.51, 6.41, 23.5], [-5.54, -2.91, 22.01], [-4.46, 6.34, 21.22], [-6.58, 6.45, 20.49]], "relaxed_positions_A": [[-2.36, 3.88, 7.37], [-1.86, 1.2, 7.67], [-2.42, 5.24, 8.69], [-2.36, 2.65, 8.84], [-3.52, 1.17, 9.56], [-3.56, 3.98, 9.73], [-1.08, 5.32, 9.99], [-1.0, 2.63, 10.11], [-4.85, 1.04, 11.1], [-0.04, 4.14, 11.22], [-3.9, 2.56, 12.08], [-3.78, 5.42, 12.24], [-1.38, 1.2, 12.42], [-1.46, 4.05, 12.58], [-2.47, 2.47, 13.48], [-2.39, 0.0, 13.64], [-3.45, 3.99, 14.51], [-3.55, 1.29, 14.66], [-1.11, 2.63, 14.87], [-1.0, 5.48, 15.02], [-4.8, 3.92, 15.95], [-0.03, 1.45, 16.04], [-3.82, 5.47, 16.91], [-3.67, 2.73, 17.05], [-1.29, 4.07, 17.39], [-1.4, 1.31, 17.48], [-2.43, 5.31, 18.38], [-2.37, 2.85, 18.58], [-3.71, 1.24, 19.1], [-3.89, 4.15, 19.2], [-2.36, 9.45, 7.37], [-1.86, 6.76, 7.67], [-2.42, -0.33, 8.69], [-2.36, 8.21, 8.84], [-3.52, 6.73, 9.56], [-3.56, -1.59, 9.73], [-1.08, -0.24, 9.99], [-1.0, 8.2, 10.11], [-4.85, 6.61, 11.1], [-0.04, 9.7, 11.22], [-3.9, 8.13, 12.08], [-3.78, -0.14, 12.24], [-1.38, 6.77, 12.42], [-1.46, 9.62, 12.58], [-2.47, 8.04, 13.48], [-2.39, 5.57, 13.64], [-3.43, -1.57, 14.5], [-3.53, 6.86, 14.65], [-1.09, 8.2, 14.84], [-0.98, -0.07, 15.0], [-4.8, -1.64, 15.92], [-0.03, 7.0, 16.01], [-3.81, -0.15, 16.89], [-3.66, 8.29, 17.0], [-1.26, 9.67, 17.26], [-1.37, 6.92, 17.44], [-2.44, -0.23, 18.34], [-2.3, 8.46, 18.42], [-3.54, 6.98, 19.28], [-3.7, -1.56, 19.39], [-7.23, -1.69, 7.37], [-6.73, 6.76, 7.67], [-7.28, -0.33, 8.69], [-7.23, -2.92, 8.84], [-8.39, -4.4, 9.56], [-8.43, -1.59, 9.73], [-5.94, -0.24, 9.99], [-5.86, -2.94, 10.11], [-9.72, -4.53, 11.1], [-4.91, -1.43, 11.22], [-8.76, -3.01, 12.08], [-8.65, -0.14, 12.24], [-6.24, 6.77, 12.42], [-6.33, -1.52, 12.58], [-7.34, -3.1, 13.48], [-7.26, 5.57, 13.64], [-8.32, -1.57, 14.46], [-8.43, -4.28, 14.61], [-5.96, -2.93, 14.89], [-5.86, -0.07, 15.05], [-9.7, -1.66, 15.88], [-4.88, 7.01, 16.08], [-8.72, -0.14, 16.82], [-8.44, -2.84, 16.81], [-6.1, -1.46, 17.4], [-6.24, 6.92, 17.47], [-7.46, -0.23, 18.32], [-7.29, -2.68, 18.4], [-8.73, -4.13, 18.86], [-8.9, -1.64, 18.95], [-7.23, 3.88, 7.37], [-6.73, 1.2, 7.67], [-7.28, 5.24, 8.69], [-7.23, 2.65, 8.84], [-8.39, 1.17, 9.56], [-8.43, 3.98, 9.73], [-5.94, 5.32, 9.99], [-5.86, 2.63, 10.11], [-9.72, 1.04, 11.1], [-4.91, 4.14, 11.22], [-8.76, 2.56, 12.08], [-8.65, 5.42, 12.24], [-6.24, 1.2, 12.42], [-6.33, 4.05, 12.58], [-7.34, 2.47, 13.48], [-7.26, 0.0, 13.64], [-8.28, 3.99, 14.48], [-8.41, 1.28, 14.62], [-5.97, 2.64, 14.93], [-5.85, 5.48, 15.06], [-9.68, 3.92, 15.85], [-4.89, 1.45, 16.11], [-8.7, 5.46, 16.8], [-8.6, 2.67, 16.98], [-6.19, 4.11, 17.5], [-6.32, 1.31, 17.6], [-7.44, 5.42, 18.33], [-7.41, 2.96, 18.48], [-8.71, 1.19, 19.23], [-8.86, 4.22, 19.25], [-8.95, 2.59, 31.06], [-7.86, 0.73, 30.43], [-0.29, 6.3, 29.64], [-7.86, 0.74, 28.13], [-0.29, 6.31, 27.34], [-8.93, 2.6, 26.56], [-0.26, 6.33, 25.04], [-8.91, 2.6, 24.21], [-7.86, 0.73, 23.39], [-8.9, 2.58, 21.94], [-7.76, 0.74, 20.95], [-0.45, 6.42, 20.08], [-8.95, -4.83, 31.06], [-7.86, 4.45, 30.43], [-0.29, 10.02, 29.64], [-7.86, 4.45, 28.13], [-0.29, 10.02, 27.34], [-8.93, -4.83, 26.56], [-0.25, 10.02, 25.04], [-8.93, -4.84, 24.21], [-7.87, 4.45, 23.37], [-8.89, -4.86, 21.87], [-7.73, 4.36, 20.88], [-0.56, 9.98, 20.14], [-8.95, -1.12, 31.06], [-7.86, -2.98, 30.43], [-0.29, 2.59, 29.64], [-7.86, -2.97, 28.13], [-0.29, 2.6, 27.34], [-8.93, -1.12, 26.56], [-0.31, 2.6, 25.02], [-8.95, -1.09, 24.23], [-7.85, -2.96, 23.54], [-8.92, -1.11, 21.9], [-7.73, -2.97, 21.32], [-9.56, -2.99, 19.89], [-2.46, -1.12, 31.06], [-1.37, 8.16, 30.43], [-3.53, 8.16, 29.64], [-1.38, 8.16, 28.13], [-3.53, 8.16, 27.34], [-2.44, -1.12, 26.56], [-3.47, 8.18, 25.04], [-2.39, -1.08, 24.24], [-1.33, 8.17, 23.46], [-2.33, -1.08, 22.0], [-1.28, 8.18, 21.12], [-3.45, 8.11, 20.62], [-2.46, 2.59, 31.06], [-1.37, 0.73, 30.43], [-3.53, 0.74, 29.64], [-1.38, 0.74, 28.13], [-3.53, 0.74, 27.34], [-2.44, 2.6, 26.56], [-3.5, 0.72, 25.07], [-2.48, 2.61, 24.13], [-1.31, 0.76, 23.38], [-2.19, 2.61, 21.87], [-1.28, 0.77, 20.92], [-3.53, 0.91, 20.72], [-2.46, 6.31, 31.06], [-1.37, 4.45, 30.43], [-3.53, 4.45, 29.64], [-1.38, 4.45, 28.13], [-3.53, 4.45, 27.34], [-2.44, 6.31, 26.56], [-3.51, 4.5, 25.07], [-2.39, 6.3, 24.25], [-1.31, 4.46, 23.37], [-2.32, 6.3, 21.99], [-1.29, 4.46, 20.9], [-3.54, 4.34, 20.81], [-5.7, 0.74, 31.06], [-4.62, -1.12, 30.43], [-6.77, -1.12, 29.64], [-4.62, -1.12, 28.13], [-6.77, -1.12, 27.34], [-5.69, 0.74, 26.56], [-6.8, -1.13, 25.05], [-5.72, 0.71, 24.27], [-4.56, -1.11, 23.52], [-5.69, 0.65, 22.02], [-4.48, -1.09, 21.22], [-6.66, -1.19, 20.61], [-5.7, 4.45, 31.06], [-4.62, 2.59, 30.43], [-6.77, 2.59, 29.64], [-4.62, 2.6, 28.13], [-6.77, 2.6, 27.34], [-5.69, 4.45, 26.56], [-6.84, 2.6, 25.09], [-5.75, 4.51, 24.29], [-4.7, 2.62, 23.93], [-5.72, 4.51, 22.04], [-4.47, 2.59, 21.83], [-6.35, 2.54, 20.68], [-5.7, -2.98, 31.06], [-4.62, 6.3, 30.43], [-6.77, 6.3, 29.64], [-4.62, 6.31, 28.13], [-6.77, 6.31, 27.34], [-5.69, -2.97, 26.56], [-6.8, 6.36, 25.05], [-5.65, -2.95, 24.28], [-4.58, 6.32, 23.58], [-5.57, -2.96, 22.03], [-4.53, 6.28, 21.33], [-6.64, 6.37, 20.57]], "largest_force_eV_per_A": 0.148}, "notes_on_the_results": {"warnings": ["Alone, the slab of MoO₂ has rearranged, moving an atom of O by 1.2 Å. Its bare levels are that slab's, and the work is measured against it."]}, "run_times": ["structure search with the learned potential PET-MAD and D3 (228 atoms): 619 s on 16 vCPUs (AMD EPYC).", "r²SCAN+rVV10 relaxation of a slab in our DFT code, 3 runs (108 to 228 atoms): 145 to 1,588 s each on 16 vCPUs (Intel Xeon).", "r²SCAN+rVV10 single point of a slab in our DFT code (228 atoms): 784 s on 60 vCPUs (Intel Xeon).", "r²SCAN+rVV10 single point of a slab in our DFT code, 2 runs (108 to 120 atoms): 70 to 130 s each on 16 vCPUs (AMD EPYC, Intel Xeon)."]}